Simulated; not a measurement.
{"formula": "YSc(AsO4)2", "space_group": "I-4m2", "property": "dielectric response", "method": {"name": "r²SCAN perturbation theory, at 0 K", "program": "dft", "known_error": "In our tests against measurements, in r²SCAN, electronic permittivities under 5, in transition metals' compounds, were typically 10% off (4 crystals), and static ones under 20 were 4% off (85, mostly measured at room temperature)."}, "notes": ["The indices and the reflectance, at normal incidence, hold well below the gap and above the vibrations, and the polarisability is by Clausius and Mossotti's relation. A single permittivity is a mean over directions, and the single index and the reflectance follow from the mean electronic permittivity. The principal indices are listed lowest first, and the birefringence is their spread.", "Tensors have x along a and y in the plane of a and b, and a Born tensor is that of the atom at its site's listed position, with a row for each direction of the field. An element's sites are numbered in the structure's order.", "The listed frequencies are harmonic, at Γ and transverse, with each degenerate set given once. Stability away from Γ wasn't calculated.", "The static permittivity is for a cell that keeps its shape, so it leaves out any part from a piezoelectric strain.", "The remaining notes are on the crystal's structure and ground state.", "The gap in r²SCAN is typically 20 to 30% too narrow, by our tests."], "values": {"static_permittivity": 12.0, "electronic_permittivity": 3.59, "ionic_permittivity": 8.39, "refractive_index": 1.9, "principal_refractive_indices": [1.848, 1.848, 1.987], "birefringence": 0.14, "reflectance_below_the_gap": 0.096, "electronic_polarisability_Å3_per_formula_unit": 16.4, "static_permittivity_tensor": [[11.1, 0, 0], [0, 11.1, 0], [0, 0, 13.8]], "electronic_permittivity_tensor": [[3.41, 0, 0], [0, 3.41, 0], [0, 0, 3.95]], "born_charges_e": [{"site": "Y", "mean": 3.99, "tensor": [[3.99, 0, 0], [0, 3.99, 0], [0, 0, 3.98]]}, {"site": "Sc", "mean": 4.19, "tensor": [[4.1, 0, 0], [0, 4.1, 0], [0, 0, 4.39]]}, {"site": "As1", "mean": 3.77, "tensor": [[3.54, 0, 0], [0, 3.54, 0], [0, 0, 4.24]]}, {"site": "As2", "mean": 3.65, "tensor": [[3.25, 0, 0], [0, 3.25, 0], [0, 0, 4.45]]}, {"site": "O1", "mean": -1.97, "tensor": [[-2.75, 0, -0.58], [0, -1.09, 0], [-0.47, 0, -2.08]]}, {"site": "O2", "mean": -1.93, "tensor": [[-2.53, 0, -0.46], [0, -1.07, 0], [-0.36, 0, -2.18]]}], "infrared_active_frequencies_cm-1": [135, 166, 183, 222, 232, 269, 290, 311, 321, 435, 451, 516, 775, 826, 837, 910], "permittivity_that_each_adds": [0.13, 0.0, 0.08, 3.32, 1.86, 0.01, 0.89, 0.09, 0.92, 0.0, 0.24, 0.0, 0.55, 0.16, 0.08, 0.06], "other_optical_frequencies_cm-1": [88, 210, 220, 345, 393, 490, 857, 916], "highest_polar_longitudinal_frequency_cm-1": 956}, "structure": {"cell": {"a": 6.917, "c": 6.192}, "sites": [["Y", "2a", 0, 0, 0], ["Sc", "2c", 0, 0.5, 0.25], ["As", "2b", 0, 0, 0.5], ["As", "2d", 0, 0.5, 0.75], ["O", "8i", 0.1878, 0, 0.6749], ["O", "8i", 0.3205, 0, 0.0669]], "relaxed_in": "r²SCAN", "starting_structure": "a calculated one from the Alexandria database"}, "ground_state": {"method": "r²SCAN", "program": "dft", "energy_above_hull_meV_per_atom": 19, "magnetic_order": "none"}, "notes_on_the_results": {"notes": ["Of the 8.39 that the ions add to the mean permittivity, 3.32 comes from the vibration at 222 cm⁻¹ (kinetic energy 58% Sc, 16% O, 13% As and 13% Y), 1.86 from that at 232 cm⁻¹ (41% Sc, 38% O and 20% As) and 0.92 from that at 321 cm⁻¹ (88% O and 12% As). The lowest vibration that adds 0.1 or more is at 135 cm⁻¹ (47% As and 43% O), and adds 0.13. The polar vibrations' mean frequency, weighted by what each adds and taken over inverse squares, is 250 cm⁻¹.", "The lowest optical vibration's kinetic energy is 100% O, and the highest one's 100% O."]}, "run_times": {"this_property": ["r²SCAN DFPT Γ-point phonons, permittivity and Born charges with their ground state (12 atoms, 4×4×4 k-mesh, further k-points of its own for the field's response): 18 s on 16 vCPUs (AMD EPYC)."]}}